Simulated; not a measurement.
{"series": "Permittivity and gap: anatase TiO₂ with 2 M for Ti and 1 Mo for Ti in 8 formula units, in the lowest arrangement found, stress-free", "what_changes": "M", "about": "These values are gathered from the members' own records, and the series may have further members that aren't given here. A pair of members is compared in the methods that have both. The methods disagree on it if two put it in opposite orders, each by more than any stated margin, and it's otherwise too close to tell if one is within that margin. Signs are counted likewise. A percentage is null where the mean size is within the margin. Agreement between methods doesn't show that they're right.", "quantities": [{"quantity": "1000 over the mean static permittivity", "methods_and_checks": ["DFT in VASP at 0 K, in small ordered cells, from structures that the learned potential PET-MAD proposed. Each functional has its own relaxations. A ferroelectric cell's permittivity is that of one frozen domain. So a dopant or strain that makes it more polar can lower it here, and yet raise it at room temperature, by bringing the Curie point nearer. No such permittivity has a check against measurements. Of the checks against measurements that bear on such cells, r²SCAN+rVV10 passed 1 and missed 3, as the members' records say. It missed the check of changes with doping and alloying. A doped cell is one arrangement in one shape of cell, either of which can decide the sign of a change."], "members": [{"member": "Al", "note": "As the cell repeats, its added Al and Mo atoms form endless sheets of sites under 4 Å apart. By formal charges, its ions' shifts give a polarisation in µC/cm² of 1.7 in r²SCAN+rVV10, 1.9 in PBEsol and 1.8 in the LDA.", "r²SCAN+rVV10": 31.1, "PBEsol": 29.3, "LDA": 33.5}, {"member": "Ga", "note": "As the cell repeats, its added Ga and Mo atoms form endless sheets of sites under 4 Å apart. By formal charges, its ions' shifts give a polarisation in µC/cm² of 1.9 in r²SCAN+rVV10, 2.1 in PBEsol and 2 in the LDA.", "r²SCAN+rVV10": 28.6, "PBEsol": 26.7, "LDA": 31.5}, {"member": "In", "note": "As the cell repeats, its added In and Mo atoms form endless sheets of sites under 4 Å apart, with the arrangement that is lowest in PBEsol and the LDA. By formal charges, its ions' shifts give a polarisation in µC/cm² of 8 in r²SCAN+rVV10, 5.5 in PBEsol and 4.3 in the LDA. The anatase cell ends in another form in r²SCAN+rVV10 than in PBEsol and the LDA, so their values are for different structures, in which some distances differ by about 2.3 Å or more, even at one volume. Its own record lists a doubt.", "r²SCAN+rVV10": 30.4, "PBEsol": 20.1, "LDA": 21.0}, {"member": "La", "note": "As the cell repeats, its added La and Mo atoms form endless sheets of sites under 4 Å apart. By formal charges, its ions' shifts give a polarisation in µC/cm² of 9.1 in r²SCAN+rVV10, 9.1 in PBEsol and 9.1 in the LDA. Its own record lists a doubt.", "r²SCAN+rVV10": 34.9, "PBEsol": 32.4, "LDA": 34.6}, {"member": "Sc", "note": "As the cell repeats, its added Sc and Mo atoms form endless sheets of sites under 4 Å apart. By formal charges, its ions' shifts give a polarisation in µC/cm² of 2.4 in r²SCAN+rVV10, 2.6 in PBEsol and 2.5 in the LDA. Its own record lists a doubt.", "r²SCAN+rVV10": 15.2, "PBEsol": 9.7, "LDA": 21.3}, {"member": "Y", "note": "As the cell repeats, its added Y and Mo atoms form endless sheets of sites under 4 Å apart. By formal charges, its ions' shifts give a polarisation in µC/cm² of 12.6 in r²SCAN+rVV10, 12.5 in PBEsol and 10.8 in the LDA. Its own record lists a doubt.", "r²SCAN+rVV10": 31.0, "PBEsol": 28.8, "LDA": 22.0}], "agreement": {"margin": 0.5, "all methods": {"on_each_member's_sign": {"agree": 6, "disagree": 0}, "on_each_pair's_order": {"agree": 11, "disagree": 2, "too_close_to_tell": 2}}, "PBEsol against r²SCAN+rVV10": {"on_each_member's_sign": {"agree": 6, "disagree": 0}, "on_each_pair's_order": {"agree": 13, "disagree": 1, "too_close_to_tell": 1}, "mean_difference": -4.03, "mean_absolute_difference_as_percent_of_the_mean_size": 14.1, "mean_absolute_difference_in_changes_between_members_as_percent_of_their_mean_size": 50.3}, "LDA against r²SCAN+rVV10": {"on_each_member's_sign": {"agree": 6, "disagree": 0}, "on_each_pair's_order": {"agree": 11, "disagree": 2, "too_close_to_tell": 2}, "mean_difference": -1.22, "mean_absolute_difference_as_percent_of_the_mean_size": 17.6, "mean_absolute_difference_in_changes_between_members_as_percent_of_their_mean_size": 108.7}}}, {"quantity": "the permittivity between fields of ±1 MV/cm along the most polarisable axis", "methods_and_checks": ["DFT in VASP at 0 K, in small ordered cells, from structures that the learned potential PET-MAD proposed. Each functional has its own relaxations. Of the checks against measurements that bear on such cells, r²SCAN+rVV10 passed none and missed 1, as the members' records say. A doped cell is one arrangement in one shape of cell, either of which can decide the sign of a change."], "members": [{"member": "Al", "note": "As the cell repeats, its added Al and Mo atoms form endless sheets of sites under 4 Å apart.", "r²SCAN+rVV10": 38.5, "PBEsol": 41.1, "LDA": 34.5}, {"member": "Ga", "note": "As the cell repeats, its added Ga and Mo atoms form endless sheets of sites under 4 Å apart.", "r²SCAN+rVV10": 41.9, "PBEsol": 45.3, "LDA": 36.8}, {"member": "In", "note": "As the cell repeats, its added In and Mo atoms form endless sheets of sites under 4 Å apart, with the arrangement that is lowest in PBEsol and the LDA. The field switches it in the LDA. The anatase cell ends in another form in r²SCAN+rVV10 than in PBEsol and the LDA, so their values are for different structures, in which some distances differ by about 2.3 Å or more, even at one volume. Its own record lists a doubt.", "r²SCAN+rVV10": 44.5, "PBEsol": 69.8, "LDA": 87.4}, {"member": "La", "note": "As the cell repeats, its added La and Mo atoms form endless sheets of sites under 4 Å apart. Its own record lists a doubt.", "r²SCAN+rVV10": 40.8, "PBEsol": 46.1, "LDA": 37.0}, {"member": "Sc", "note": "As the cell repeats, its added Sc and Mo atoms form endless sheets of sites under 4 Å apart. Its own record lists a doubt.", "r²SCAN+rVV10": 73.3, "PBEsol": 81.5, "LDA": 60.9}, {"member": "Y", "note": "As the cell repeats, its added Y and Mo atoms form endless sheets of sites under 4 Å apart. The field switches it in r²SCAN+rVV10 and PBEsol. Its own record lists a doubt.", "r²SCAN+rVV10": 86.7, "PBEsol": 88.8, "LDA": 63.4}], "agreement": {"margin": 1.9, "all methods": {"on_each_member's_sign": {"agree": 6, "disagree": 0}, "on_each_pair's_order": {"agree": 12, "disagree": 2, "too_close_to_tell": 1}}, "PBEsol against r²SCAN+rVV10": {"on_each_member's_sign": {"agree": 6, "disagree": 0}, "on_each_pair's_order": {"agree": 14, "disagree": 0, "too_close_to_tell": 1}, "mean_difference": 7.82, "mean_absolute_difference_as_percent_of_the_mean_size": 14.4, "mean_absolute_difference_in_changes_between_members_as_percent_of_their_mean_size": 39.5}, "LDA against r²SCAN+rVV10": {"on_each_member's_sign": {"agree": 6, "disagree": 0}, "on_each_pair's_order": {"agree": 12, "disagree": 2, "too_close_to_tell": 1}, "mean_difference": -0.95, "mean_absolute_difference_as_percent_of_the_mean_size": 28.1, "mean_absolute_difference_in_changes_between_members_as_percent_of_their_mean_size": 104.9}}}, {"quantity": "the gap, in eV", "methods_and_checks": ["DFT in VASP at 0 K, in small ordered cells, from structures that the learned potential PET-MAD proposed. Each functional has its own relaxations, but for the hybrids and any G₀W₀, which are on the r²SCAN+rVV10 structures. Of the checks against measurements that bear on such cells, HSE06 passed 1 and missed none, as the members' records say. A doped cell is one arrangement in one shape of cell, either of which can decide the sign of a change."], "members": [{"member": "Al", "note": "As the cell repeats, its added Al and Mo atoms form endless sheets of sites under 4 Å apart.", "r²SCAN+rVV10": 2.39, "PBEsol": 2.08, "LDA": 2.03, "HSE06": 3.42, "dielectric-dependent hybrid": 3.5}, {"member": "Ga", "note": "As the cell repeats, its added Ga and Mo atoms form endless sheets of sites under 4 Å apart.", "r²SCAN+rVV10": 2.62, "PBEsol": 2.25, "LDA": 2.21, "HSE06": 3.66, "dielectric-dependent hybrid": 3.68}, {"member": "In", "note": "As the cell repeats, its added In and Mo atoms form endless sheets of sites under 4 Å apart, with the arrangement that is lowest in PBEsol and the LDA. The anatase cell ends in another form in r²SCAN+rVV10 than in PBEsol and the LDA, so their values are for different structures, in which some distances differ by about 2.3 Å or more, even at one volume. Its own record lists a doubt.", "r²SCAN+rVV10": 1.91, "PBEsol": 2.22, "LDA": 2.16, "HSE06": 2.87, "dielectric-dependent hybrid": 2.99}, {"member": "La", "note": "As the cell repeats, its added La and Mo atoms form endless sheets of sites under 4 Å apart. Its own record lists a doubt.", "r²SCAN+rVV10": 2.58, "PBEsol": 2.3, "LDA": 2.24, "HSE06": 3.59, "dielectric-dependent hybrid": 3.81}, {"member": "Sc", "note": "As the cell repeats, its added Sc and Mo atoms form endless sheets of sites under 4 Å apart. Its own record lists a doubt.", "r²SCAN+rVV10": 2.26, "PBEsol": 1.95, "LDA": 1.91, "HSE06": 3.29, "dielectric-dependent hybrid": 3.32}, {"member": "Y", "note": "As the cell repeats, its added Y and Mo atoms form endless sheets of sites under 4 Å apart. Its own record lists a doubt.", "r²SCAN+rVV10": 2.55, "PBEsol": 2.25, "LDA": 2.2, "HSE06": 3.57, "dielectric-dependent hybrid": 3.74}], "agreement": {"margin": 0.02, "all methods": {"on_each_member's_sign": {"agree": 6, "disagree": 0}, "on_each_pair's_order": {"agree": 10, "disagree": 4, "too_close_to_tell": 1}}, "PBEsol against r²SCAN+rVV10": {"on_each_member's_sign": {"agree": 6, "disagree": 0}, "on_each_pair's_order": {"agree": 11, "disagree": 3, "too_close_to_tell": 1}, "mean_difference": -0.21, "mean_absolute_difference_as_percent_of_the_mean_size": 13.1, "mean_absolute_difference_in_changes_between_members_as_percent_of_their_mean_size": 74.9}, "LDA against r²SCAN+rVV10": {"on_each_member's_sign": {"agree": 6, "disagree": 0}, "on_each_pair's_order": {"agree": 11, "disagree": 3, "too_close_to_tell": 1}, "mean_difference": -0.26, "mean_absolute_difference_as_percent_of_the_mean_size": 14.4, "mean_absolute_difference_in_changes_between_members_as_percent_of_their_mean_size": 71.9}, "HSE06 against r²SCAN+rVV10": {"on_each_member's_sign": {"agree": 6, "disagree": 0}, "on_each_pair's_order": {"agree": 14, "disagree": 0, "too_close_to_tell": 1}, "mean_difference": 1.01, "mean_absolute_difference_as_percent_of_the_mean_size": 42.6, "mean_absolute_difference_in_changes_between_members_as_percent_of_their_mean_size": 10.1}, "dielectric-dependent hybrid against r²SCAN+rVV10": {"on_each_member's_sign": {"agree": 6, "disagree": 0}, "on_each_pair's_order": {"agree": 13, "disagree": 2}, "mean_difference": 1.12, "mean_absolute_difference_as_percent_of_the_mean_size": 47.0, "mean_absolute_difference_in_changes_between_members_as_percent_of_their_mean_size": 27.2}}}]}